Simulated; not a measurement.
{"formula": "Ag2ZnF5", "space_group": "Cmcm", "property": "magnetic ground state among collinear orders", "method": {"name": "r²SCAN", "program": "dft", "known_error": "On oxides and halides that come out as metals without a U in our tests, it told rightly whether a magnet has a net moment or is an antiferromagnet in 25 of 44, and gave moments to 32 of 38 that have no magnetic order. Its competing phases and elements may have used any of our builds. Put on one zero, their energies agreed within 0.13 meV per atom in nine of ten, but about one magnetic run in fifty ended in another state."}, "notes": ["The moments are spins alone, and a site's is that within a sphere whose radius is about 0.4 of its atom's shortest bond.", "A label such as F2 counts that element's sites, in the structure's order.", "Without a U, r²SCAN can turn an insulating oxide or halide with moments into a metal.", "r²SCAN can give a metal moments that are too large, or that the real one lacks, and can choose the wrong order."], "caution": "Some of these results are doubtful; see the notes after them.", "values": {"magnetic_order": "antiferromagnetic", "kind_of_order_is_decided_in_this_method": false, "net_moment_μB_per_formula_unit": 0.0, "site_moments_μB": {"Ag": [0.3, -0.3], "F2": [0.03, -0.03], "F3": [0.08, -0.08]}, "list_of_orders": [{"order": "spins opposed in all of the Ag–Ag pairs at 3.51 Å, all at 3.58 Å, none at 3.64 Å and none at 4.32 Å", "energy_meV_per_magnetic_atom": -1.8}, {"order": "the ground state's order (spins opposed in all of the Ag–Ag pairs at 3.51 Å, all at 3.58 Å, all at 3.64 Å and none at 4.32 Å)", "energy_meV_per_magnetic_atom": -1.7}, {"order": "spins opposed in all of the Ag–Ag pairs at 3.51 Å, none at 3.58 Å, none at 3.64 Å and none at 4.32 Å", "energy_meV_per_magnetic_atom": -1.7}, {"order": "spins opposed in all of the Ag–Ag pairs at 3.51 Å, none at 3.58 Å, all at 3.64 Å and none at 4.32 Å", "energy_meV_per_magnetic_atom": -0.9}, {"order": "parallel spins", "energy_meV_per_magnetic_atom": 0}, {"order": "spins opposed in none of the Ag–Ag pairs at 3.51 Å, half at 3.58 Å, none at 3.64 Å and all at 4.32 Å", "energy_meV_per_magnetic_atom": 35}]}, "structure": {"cell": {"a": 4.317, "b": 10.899, "c": 10.53}, "sites": [["Ag", "8f", 0, 0.1466, 0.0831], ["Zn", "4c", 0, 0.8118, 0.25], ["F", "4c", 0, 0.2785, 0.25], ["F", "8f", 0, 0.0706, 0.6136], ["F", "8f", 0, 0.3227, 0.6101]], "relaxed_in": "r²SCAN", "starting_structure": "a calculated one from the Alexandria database"}, "ground_state": {"method": "r²SCAN", "program": "dft", "energy_above_hull_meV_per_atom": 74}, "notes_on_the_results": {"notes": ["By their coarse meshes of k-points, the list's energies can be several meV off.", "Another structure of this formula, one from Alexandria in space group Cc, lies 36 meV per atom below the crystal.", "The magnetic order is undecided, since the lowest states are too close to rank with confidence. One of them has a net moment of 0.5 μB per formula unit, and the values are for another. Spins are opposed in all of the Ag–Ag pairs at 3.51 Å and in all at 3.58 Å. The spins form alternating (001) layers, 1.8 to 3.5 Å apart. The pairs that F bridges at over 140° are Ag–F–Ag at 4.32 Å (157°), all parallel.", "This is the lowest state found from 15 collinear starts. The list's distances and energies, per Ag, are from rougher runs with fewer k-points, on the structure relaxed from parallel spins. With the full k-points, and relaxed only where that promised a gain, this state lies 1.3 meV per Ag below parallel spins. Relaxing this order promised next to no gain, so its structure is the one to which the parallel start relaxed. The order that is lowest in the list has no final run to set against this one, so the pattern of the opposed spins is in doubt. The list leaves out further states, from −0.7 up."]}}